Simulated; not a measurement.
{"series": "CH2CCH2*, on the clean faces of conductors", "what_changes": "the face", "about": "These values are gathered from the members' own records, and the series may have further members that aren't given here. A pair of members is compared in the methods that have both. The methods disagree on it if two put it in opposite orders, each by more than any stated margin, and it's otherwise too close to tell if one is within that margin. Signs are counted likewise. A percentage is null where the mean size is within the margin. Agreement between methods doesn't show that they're right.", "quantities": [{"quantity": "the energy of CH2CCH2(g) → CH2CCH2*, in eV", "methods_and_checks": ["Plane-wave PAW DFT. rev-vdW-DF2 made the structures and vibrations, from starts that learned potentials proposed, and r²SCAN+rVV10, optB88-vdW and RPBE are single points on those structures. optB88-vdW is close kin to rev-vdW-DF2, so their agreement shows little, and RPBE has no dispersion, so it binds large fragments too weakly. A star marks what is adsorbed. Each fragment is alone in its cell on a clean face, where a film that grows is crowded and rough. Energies are electronic, with no zero-point energy unless they say so. Against 9 binding energies of H, O and small molecules on Ru, Rh and Ir, derived from measurements, the mean absolute error was 0.33 eV (29% of the mean size) in rev-vdW-DF2, 0.49 (43%) in r²SCAN+rVV10, 0.33 (29%) in optB88-vdW and 0.29 (25%) in RPBE. In rev-vdW-DF2, all of them were too strong. RPBE's error is mostly that of NH₃ and two alkanes, which it binds too weakly or not at all. In rev-vdW-DF2, 7 differences between them of over 0.2 eV (0.61 on average) were 25% off, and 100% had the right sign. So rev-vdW-DF2 missed our pass mark (0.2 eV and 25%, with differences under 50% off and 85% right in sign). Trends between faces are barely tested. No measured case had a halogen, a precursor or a large ligand, or was on Mo or a compound."], "members": [{"member": "Co(0001)", "note": "It had the program's warning on its electronic state: unconfirmed state.", "rev-vdW-DF2": -1.8, "r²SCAN+rVV10": -1.82, "optB88-vdW": -1.66, "RPBE": -0.64}, {"member": "Cu(111)", "rev-vdW-DF2": -0.63, "r²SCAN+rVV10": -1.0, "optB88-vdW": -0.58, "RPBE": 0.34}, {"member": "HfN(100)", "rev-vdW-DF2": -1.99, "r²SCAN+rVV10": -2.5, "optB88-vdW": -2.15, "RPBE": -1.26}, {"member": "Ir(111)", "rev-vdW-DF2": -2.66, "r²SCAN+rVV10": -3.03, "optB88-vdW": -2.51, "RPBE": -1.57}, {"member": "Ir(211)", "rev-vdW-DF2": -3.01, "r²SCAN+rVV10": -3.35, "optB88-vdW": -2.9, "RPBE": -2.08}, {"member": "IrAl(110)", "rev-vdW-DF2": -1.8, "r²SCAN+rVV10": -2.01, "optB88-vdW": -1.72, "RPBE": -0.81}, {"member": "IrSi(011)", "rev-vdW-DF2": -1.9, "r²SCAN+rVV10": -2.34, "optB88-vdW": -1.69, "RPBE": -0.93}, {"member": "MnP-type RhSi(011)", "rev-vdW-DF2": -1.84, "r²SCAN+rVV10": -2.06, "optB88-vdW": -1.79, "RPBE": -0.94}, {"member": "Mo(111)", "rev-vdW-DF2": -2.63, "r²SCAN+rVV10": -2.91, "optB88-vdW": -2.56, "RPBE": -1.7}, {"member": "Mo(321)", "rev-vdW-DF2": -3.04, "r²SCAN+rVV10": -3.38, "optB88-vdW": -2.8, "RPBE": -1.86}, {"member": "NiAl(100)", "rev-vdW-DF2": -2.82, "r²SCAN+rVV10": -3.07, "optB88-vdW": -2.85, "RPBE": -2.03}, {"member": "NiSi₂(111)", "rev-vdW-DF2": -2.04, "r²SCAN+rVV10": -2.32, "optB88-vdW": -1.99, "RPBE": -1.17}, {"member": "Pt(111)", "rev-vdW-DF2": -2.42, "r²SCAN+rVV10": -2.86, "optB88-vdW": -2.28, "RPBE": -1.3}, {"member": "RhAl(110)", "rev-vdW-DF2": -1.63, "r²SCAN+rVV10": -1.8, "optB88-vdW": -1.57, "RPBE": -0.65}, {"member": "Ru(0001)", "rev-vdW-DF2": -2.58, "r²SCAN+rVV10": -2.88, "optB88-vdW": -2.42, "RPBE": -1.46}, {"member": "Ru(10-11)", "rev-vdW-DF2": -2.92, "r²SCAN+rVV10": -3.27, "optB88-vdW": -2.69, "RPBE": -1.69}, {"member": "RuAl(100)", "rev-vdW-DF2": -1.77, "r²SCAN+rVV10": -1.72, "optB88-vdW": -1.83, "RPBE": -1.14}, {"member": "tetragonal MoSi₂(110)", "rev-vdW-DF2": -2.44, "r²SCAN+rVV10": -2.63, "optB88-vdW": -2.32, "RPBE": -1.38}, {"member": "tetragonal WSi₂(112)", "rev-vdW-DF2": -2.0, "r²SCAN+rVV10": -2.21, "optB88-vdW": -1.95, "RPBE": -1.27}, {"member": "β-Mo₂N(001)", "rev-vdW-DF2": -2.99, "r²SCAN+rVV10": -3.25, "optB88-vdW": -2.89, "RPBE": -1.79}, {"member": "δ-Ni₂Si(100)", "rev-vdW-DF2": -1.75, "r²SCAN+rVV10": -1.97, "optB88-vdW": -1.63, "RPBE": -0.88}, {"member": "ε-TaN(10-11)", "rev-vdW-DF2": -3.44, "r²SCAN+rVV10": -3.84, "optB88-vdW": -3.39, "RPBE": -2.33}, {"member": "η₂-CuAl(001)", "rev-vdW-DF2": -2.38, "r²SCAN+rVV10": -2.46, "optB88-vdW": -2.48, "RPBE": -1.61}, {"member": "θ-CuAl₂(001)", "rev-vdW-DF2": -2.15, "r²SCAN+rVV10": -2.43, "optB88-vdW": -2.19, "RPBE": -1.44}], "agreement": {"margin": 0.05, "all methods but RPBE": {"on_each_member's_sign": {"agree": 24, "disagree": 0}, "on_each_pair's_order": {"agree": 235, "disagree": 13, "too_close_to_tell": 28}}, "all methods": {"on_each_member's_sign": {"agree": 23, "disagree": 1}, "on_each_pair's_order": {"agree": 227, "disagree": 22, "too_close_to_tell": 27}}, "r²SCAN+rVV10 against rev-vdW-DF2": {"on_each_member's_sign": {"agree": 24, "disagree": 0}, "on_each_pair's_order": {"agree": 247, "disagree": 3, "too_close_to_tell": 26}, "mean_difference": -0.27, "mean_absolute_difference_as_percent_of_the_mean_size": 12.0, "mean_absolute_difference_in_changes_between_members_as_percent_of_their_mean_size": 21.3}, "optB88-vdW against rev-vdW-DF2": {"on_each_member's_sign": {"agree": 24, "disagree": 0}, "on_each_pair's_order": {"agree": 245, "disagree": 5, "too_close_to_tell": 26}, "mean_difference": 0.0746, "mean_absolute_difference_as_percent_of_the_mean_size": 4.7, "mean_absolute_difference_in_changes_between_members_as_percent_of_their_mean_size": 16.2}, "RPBE against rev-vdW-DF2": {"on_each_member's_sign": {"agree": 23, "disagree": 1}, "on_each_pair's_order": {"agree": 239, "disagree": 9, "too_close_to_tell": 28}, "mean_difference": 0.96, "mean_absolute_difference_as_percent_of_the_mean_size": 42.2, "mean_absolute_difference_in_changes_between_members_as_percent_of_their_mean_size": 29.0}}}]}